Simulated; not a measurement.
{"formula": "AgCuGa2O4", "space_group": "P-6m2", "property": "electronic permittivity and Born charges", "method": {"name": "HSE06 perturbation theory, with the ions held, on the structure from r²SCAN", "program": "dft", "known_error": "In our tests of HSE06 on 19 crystals without moments, the electronic permittivity was typically 2% from the measured one, and at worst 35% too low."}, "notes": ["The indices and the reflectance, at normal incidence, hold well below the gap and above the vibrations, and the polarisability is by Clausius and Mossotti's relation. A single permittivity is a mean over directions, and the single index and the reflectance follow from the mean electronic permittivity. The principal indices are listed lowest first, and the birefringence is their spread.", "Tensors have x along a and y in the plane of a and b, and a Born tensor is that of the atom at its site's listed position, with a row for each direction of the field. An element's sites are numbered in the structure's order.", "The structure's stability wasn't tested in HSE06.", "The remaining notes are on the crystal's structure and ground state.", "r²SCAN binds monovalent Cu in oxides too weakly against divalent Cu and the metal, by about 0.1 eV for each Cu atom in our test against measurement. So it makes Cu₂O unstable against CuO and Cu, though the real one is stable.", "r²SCAN puts Cu's and Ag's filled d levels too high, so such a compound's gap is typically 0.8 to 1.5 eV too narrow, and can close."], "caution": "Some of these results are doubtful; see the notes after them.", "structure": {"cell": {"a": 2.976, "c": 11.923}, "sites": [["Ag", "1a", 0, 0, 0], ["Cu", "1d", "1/3", "2/3", 0.5], ["Ga", "2i", "2/3", "1/3", 0.2605], ["O", "2g", 0, 0, 0.1763], ["O", "2h", "1/3", "2/3", 0.3449]], "relaxed_in": "r²SCAN", "starting_structure": "a calculated one from the Open Quantum Materials Database"}, "values": {"electronic_permittivity": 4.91, "refractive_index": 2.22, "principal_refractive_indices": [2.108, 2.267, 2.267], "birefringence": 0.159, "reflectance_below_the_gap": 0.143, "electronic_polarisability_Å3_per_formula_unit": 12.3, "electronic_permittivity_tensor": [[5.14, 0, 0], [0, 5.14, 0], [0, 0, 4.44]], "born_charges_e": [{"site": "Ag", "mean": 1.12, "tensor": [[0.8, 0, 0], [0, 0.8, 0], [0, 0, 1.77]]}, {"site": "Cu", "mean": 1.01, "tensor": [[0.67, 0, 0], [0, 0.67, 0], [0, 0, 1.69]]}, {"site": "Ga", "mean": 3.24, "tensor": [[3.46, 0, 0], [0, 3.46, 0], [0, 0, 2.81]]}, {"site": "O1", "mean": -2.16, "tensor": [[-2.12, 0, 0], [0, -2.12, 0], [0, 0, -2.23]]}, {"site": "O2", "mean": -2.15, "tensor": [[-2.07, 0, 0], [0, -2.07, 0], [0, 0, -2.3]]}]}, "ground_state": {"method": "r²SCAN", "program": "dft", "energy_above_hull_meV_per_atom": 31, "magnetic_order": "none"}, "notes_on_the_results": {"notes": ["Where the gap without exact exchange is narrow or closed, as it is here, HSE06's electronic permittivity can be far off."]}, "run_times": {"this_property": ["HSE06 single point (8 atoms, 128 k-points): 33 s on 16 vCPUs (AMD EPYC).", "HSE06 DFPT permittivity and Born charges with their ground state (8 atoms, 128 k-points): 3.5 min on 16 vCPUs (AMD EPYC).", "Together these used 65 vCPU-minutes."]}}